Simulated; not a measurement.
{"material": "amorphous Ta₅₃Ti₃₆Ge₁₁ oxide", "family": "optical oxide films and glasses", "design": {"base": "Ta", "second": "Ti", "second_percent": 36, "third": "Ge", "third_percent": 11, "fourth": null, "fourth_percent": 0}, "nominal_atomic_percent": {"Ge": 3.37, "O": 69.37, "Ta": 16.23, "Ti": 11.03}, "method": "The learned potential PET-MAD-S 1.6 cooled 6 melts of about 99 atoms (starting temperature 3800 to 4300 K) at 83 to 94 K/ps, with its pressure corrected to DFT's, to 45% of their starting temperature, and then to 300 K in a few ps. r²SCAN+rVV10 then relaxed each glass's atoms and volume at 0 K. Springs kept the hot anions from pairing. So fast a quench leaves more disorder than a real glass has, and the composition may really crystallise or unmix. VASP then calculated the cells in r²SCAN+rVV10 at one k-point, without spin. A cell counts as relaxed if no force is over 0.15 eV/Å. A learned potential proposes how the ions follow a strain or a field, and directions in which it slides are pinned. That can leave one cell's modulus a fifth too high. The moduli are Voigt's averages, an upper bound. Neighbours are counted within 1.32 times the cation's usual distance to its three nearest anions, and their means are over the cations. The mean bond length averages each kind of bond's median. The formation energy is from the elements' crystals and molecules, whose runs had their own cutoff and k-meshes, with no correction. The electrons' responses are plain r²SCAN's. The spectrum is of independent electrons on a finer mesh, with the empty bands raised by HSE06's shift. Tauc's line is fitted where α is 30,000 to 200,000 per cm, and no gap is given where it ends well below the cells' lowest transitions. The index is at 633 nm, from ε∞ in a finite field, with that spectrum's dispersion.", "check_against_measurements": {"summary": "Against measurements on dense films and bulk glasses of oxides and oxynitrides, this method's mean error, and its root-mean-square error in a change, were: density 1% low and 5% (45 cases); Young's modulus 18% low and 21% (29 cases); index 1% high and 3% (34 cases); dielectric constant κ 3% low and 37% (76 cases); Tauc gap 13% low and 23% (31 cases, and 1 with no value). Over amorphous materials of all sorts, they were 1% high and 2% for 50 bond lengths, and 1% high and 13% for 53 coordination numbers. No formation energy or thermal conductivity was compared.", "properties": {"density": {"bar": "met", "least_change_taken_as_resolved": "12%"}, "Young's modulus": {"bar": "missed, with an error in a change of 21% (23% among films), against a bar of 11% and 64% for predicting no change", "least_change_taken_as_resolved": "26%"}, "refractive index": {"bar": "missed, with an error in a change of 4.1% among films, against a bar of 3.5% and 19% for predicting no change", "least_change_taken_as_resolved": "7%"}, "dielectric constant κ": {"bar": "missed, with an error in a change of 37% (45% among films), against a bar of 15% and 90% for predicting no change", "least_change_taken_as_resolved": "57%"}, "Tauc gap": {"bar": "missed, with an error in a change of 23%, against a bar of 9% and 39% for predicting no change", "least_change_taken_as_resolved": "26%"}, "mean bond length": {"bar": "missed, with an error in a change of 2.7% among films, against a bar of 2% and 22% for predicting no change", "least_change_taken_as_resolved": "4%"}, "mean coordination number": {"bar": "missed, with an error in a change of 13% (15% among films), against a bar of 10% and 69% for predicting no change", "least_change_taken_as_resolved": "17%"}}}, "density_g_per_cm3": {"mean": 6.157, "standard_error": 0.078, "cells": 6}, "youngs_modulus_gpa": {"mean": 97.293, "standard_error": 4.722, "cells": 6}, "refractive_index": {"mean": 2.149, "standard_error": 0.016, "cells": 4}, "static_dielectric_constant": {"mean": 19.416, "standard_error": 0.903, "cells": 4}, "tauc_gap_ev": {"mean": 4.391, "standard_error": 0.034, "cells": 4}, "mean_coordination": {"mean": 5.456, "standard_error": 0.053, "cells": 6}, "mean_bond_length_angstrom": {"mean": 1.929, "standard_error": 0.005, "cells": 6}, "formation_energy_ev_per_atom": {"mean": -2.971, "standard_error": 0.009, "cells": 6}, "reuss_lower_bound_on_youngs_modulus_gpa": 85.888, "neighbours": {"Ge": {"O": {"number": 4.4, "median_distance_angstrom": 1.768}}, "O": {"Ge": {"number": 0.214, "median_distance_angstrom": 1.768}, "Ta": {"number": 1.364, "median_distance_angstrom": 1.968}, "Ti": {"number": 0.833, "median_distance_angstrom": 1.906}}, "Ta": {"O": {"number": 5.854, "median_distance_angstrom": 1.968}}, "Ti": {"O": {"number": 5.197, "median_distance_angstrom": 1.906}}}, "spectrum": {"note": "Near and below the gap it includes the defect states that so fast a quench leaves.", "photon_energy_ev": [3.4, 3.9, 4.4, 4.9, 5.4, 5.9, 6.4, 6.9, 7.4], "epsilon_2": [0.0, 0.0, 0.041, 0.861, 2.852, 4.691, 5.38, 5.531, 5.27]}, "notes_on_the_results": {"remarks": ["HSE06's highest filled and lowest empty levels at Γ, which may be a defect's, lie 4.22, 4.39, 4.46, 4.28 eV apart in the cells. It puts the six levels on each side of the gap 1.18 eV further apart, on average, than r²SCAN does.", "Tauc's line is fitted to the cells' mean r²SCAN spectrum of independent electrons, raised by that much, where α is 30,000 to 200,000 cm⁻¹. α first reaches 10,000 cm⁻¹ at 4.55 eV and 100,000 cm⁻¹ at 5.00 eV.", "The cells' own indices are 2.106, 2.144, 2.162, 2.181, and those cells' mean density is 6.067 g/cm³."]}, "run_times": ["melt and quench on the learned potential PET-MAD-S 1.6 (with VASP's single points, to correct its pressure), 6 runs (98 to 101 atoms): 6,969 to 10,234 s each on 4 vCPUs (AMD EPYC).", "r²SCAN+rVV10 relaxation in VASP, 6 runs (98 to 101 atoms): 642 to 6,403 s each on 16 vCPUs (AMD EPYC, Intel Xeon).", "r²SCAN response to a field in VASP, 4 runs (98 to 101 atoms): 1,176 to 2,462 s each on 16 vCPUs (AMD EPYC, Intel Xeon).", "r²SCAN response to a field in VASP (again, by damped steps, as the Born charges had missed their sum rule) (98 atoms): 3,397 s on 16 vCPUs (AMD EPYC).", "r²SCAN+rVV10 force constants in VASP, 4 runs (98 to 101 atoms): 1,155 to 1,377 s each on 16 vCPUs (AMD EPYC, Intel Xeon).", "r²SCAN+rVV10 elastic constants in VASP, 6 runs (98 to 101 atoms): 2,179 to 3,060 s each on 16 vCPUs (AMD EPYC, Intel Xeon).", "HSE06 levels in VASP, 4 runs (98 to 101 atoms): 198 to 370 s each on 16 vCPUs (AMD EPYC, Intel Xeon).", "r²SCAN optical spectrum in VASP, 4 runs (98 to 101 atoms): 624 to 917 s each on 16 vCPUs (AMD EPYC, Intel Xeon)."]}